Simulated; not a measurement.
{"formula": "Th3Pt4", "space_group": "R-3", "property": "optical response and colour of a metal", "method": {"name": "r²SCAN", "program": "dft", "known_error": "In our tests on 21 metals, its reflectance near 633 nm missed the measured one by 4 percentage points in the median, but by 19 to 28 in copper, TiN and AuAl₂, and in an earlier test by 38 in VN."}, "notes": ["The spectrum is that of independent particles, without local fields or spin–orbit coupling. The free electrons' damping isn't calculated, but taken as 0.1 eV. The transitions between bands are smeared by 0.1 eV, and their lifetimes, which would smooth peaks and dips, are left out.", "A reflectance is a flat surface's at normal incidence, and the colour is that of its mirror reflection in daylight. They and ε are means over polarisations. The film is free-standing and has that mean ε, and the sunlight is AM1.5G. The sphere is far smaller than the wavelength, and a value for a range is a mean over photon energy.", "The lowest plasmon is taken as the first energy at which ε₁ rises through zero with an ε₂ under 2, or under 5 if that zero is sharp. The strongest peak of energy loss can lie far higher. Over 8 eV ε₁ often grazes zero, so the plasmon can be many eV wide, and another zero could have counted. Its energy hasn't been tested against measurement."], "structure": {"cell": {"a": 13.801, "c": 5.787}, "sites": [["Th", "18f", 0.0399, 0.2094, 0.2387], ["Pt", "3a", 0, 0, 0], ["Pt", "3b", 0, 0, 0.5], ["Pt", "18f", 0.0565, 0.2769, 0.7179]], "relaxed_in": "r²SCAN", "starting_structure": "a calculated one from the Open Quantum Materials Database"}, "values": {"unscreened_plasma_energy_of_free_electrons_eV": 2.8, "least_unscreened_plasma_energy_over_polarisations_eV": 2.38, "polarisation_of_plasmon_and_onset": "along c", "lowest_plasmon_eV": 13.56, "interband_onset_eV": null, "reflectance_percent": {"450 nm": 44, "550 nm": 47, "633 nm": 52, "650 nm": 52}, "permittivity_at_633_nm": {"ε1": -0.74, "ε2": 17}, "interband_ε2": {"0.5 eV": 96, "0.75 eV": 63, "1 eV": 41, "1.25 eV": 31, "1.5 eV": 23, "2 eV": 16, "3 eV": 14, "5 eV": 11}, "plasmonic_quality_−ε1/ε2_at_633_nm": 0.04, "colour_CIELAB": {"L*": 74, "a*": 2, "b*": 3, "C*": 4}, "sunlight_absorbed_by_an_opaque_piece_percent": 43, "daylight_through_a_10_nm_film_percent": 30, "width_of_hyperbolic_range_eV": 0.0, "absorption_of_a_small_sphere_in_water_um2_per_um3": {"400 to 700 nm": 15, "700 to 1350 nm": 5.5}, "mean_interband_ε2_from_800_to_2500_nm": 47}, "ground_state": {"method": "r²SCAN", "program": "dft", "energy_above_hull_meV_per_atom": 9, "magnetic_order": "none"}, "notes_on_the_results": {"notes": ["The free electrons' plasma energy is 2.80 eV (2.4 across c and 3.5 along c). The plasmon is given for light polarised along c, where the crystal conducts best. That polarisation's ε₁ first rises through zero at 2.45 eV, but with an ε₂ of 14 that is too damped to count as a plasmon. The lowest zero that is sharp, or has little loss, is the plasmon at 13.56 eV.", "For light polarised along c, the ε₂ of the transitions between bands is already over 1 at 0.3 eV, the lowest energy that is looked at, so no onset is given. A clear window, in which it stays under 1 just above the plasmon, is looked for only where the plasmon lies under 5 eV.", "At 633 nm, by axis, ε is 1.6 + 16i across c and −5.4 + 19i along c. Depending on the polarisation, it reflects 48% across c and 59% along c, a contrast of 11 points.", "The absorption of a small sphere of it in water has no strong, clear peak between 0.5 and 5 eV, but rises to 43 μm² per μm³ by 5 eV. The sphere's plasmon needs ε₁ near −3.5 and a small ε₂.", "From 1.75 eV to 2.44 eV, ε₁ is negative for one polarisation and positive for another, and that is the widest of several such stretches. But to count as hyperbolic it has to be larger in size than ε₂ in both, and no such range is 0.05 eV wide. Within that stretch it comes nearest at 2.14 eV, where ε is 3.4 + 15i across c and −3.5 + 15i along c."]}, "run_times": {"this_property": ["r²SCAN single point with independent-particle optics (14 atoms, 200 k-points, 100-point k-mesh for the optics, 312 bands, k·p interpolation between the k-points): 1.9 min on 16 vCPUs (AMD EPYC)."]}}